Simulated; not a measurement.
{"formula": "Ba3V2O8", "space_group": "R-3m", "property": "point defect", "of": {"defect": "Ba vacancy", "site": ["Ba", "6c", 0, 0, 0.2051]}, "method": {"name": "r²SCAN supercell at one k-point, searched from several starting structures in PBEsol, corrected for its size, and set against HSE06's band edges", "program": "VASP 6.6.1, with our DFT code for the band edges and the permittivity, and pydefect 0.10.1 for the correction", "known_error": "This sort of defect wasn't checked systematically, but donors' levels deeper than 0.1 eV were 0.4 eV from measured ones on average, and anion vacancies' 0.6 eV; formation energies were 0.5 eV off for Schottky and Frenkel pairs, nearly all in halides, and a like calculation of neutral oxygen vacancies was 0.8 eV off."}, "notes": ["The remaining notes are on the crystal's structure and ground state.", "In our tests on thirteen oxides of pentavalent V, the gap in r²SCAN was from 13% narrower than the measured one to 30% wider, and more often wider."], "caution": "Some of these results are doubtful; see the notes after them.", "structure": {"cell": {"a": 5.79, "c": 21.344}, "sites": [["Ba", "3a", 0, 0, 0], ["Ba", "6c", 0, 0, 0.2051], ["V", "6c", 0, 0, 0.4072], ["O", "6c", 0, 0, 0.3276], ["O", "18h", 0.161, 0.839, 0.5657]], "relaxed_in": "r²SCAN", "starting_structure": "a measured one from the Crystallography Open Database"}, "values": {"stable_charges": null, "transition_levels": null, "formation_energy_with_fermi_level_at_valence_band_top_eV": null, "formation_energy_with_fermi_level_in_mid_gap_eV": null}, "ground_state": {"method": "r²SCAN", "program": "our DFT code", "energy_above_hull_meV_per_atom": 0, "magnetic_order": "none"}, "notes_on_the_results": {"notes": ["Charges from +2 to −2 were calculated, in a supercell of 52 atoms whose images lie 9.8 Å apart. There, at one mean-value k-point, away from Γ, VASP relaxed 26 defect structures with PBEsol, and then, with r²SCAN, the best at each charge that the defect held. A relaxation stops, often at its first step in the second functional, once it is predicted to gain under 4 meV more in the first or 8 meV in the second, and that gain is counted. One that runs out of steps may have up to 50 meV left. The size correction (after Kumagai and Oba) uses a static permittivity of 10 to 24 by axis. Of two sites it is on the one that is lowest at a charge of −2, by 1.50 eV in PBEsol. Its other charges were started only there, and on another site its levels may differ.", "The band edges are HSE06's, by our DFT code, 5.4 eV apart. Aligned by the mean electrostatic potential, HSE06's valence-band top lies 0.71 eV below r²SCAN's, and its conduction-band bottom 0.54 eV above r²SCAN's, whose gap is 4.14 eV with the supercell's settings. Unless it is said below, a deep level stays put while those edges move, so its depth changes by that edge's shift.", "The defect's levels aren't settled, since at a charge of 0 the whole cell rearranged. Started from the same rearrangement, the perfect supercell gains nothing that matters in PBEsol, so the rearrangement is the defect's own, and reaches too far for this cell.", "The study goes on without counting those runs of the defect, so none of the numbers below is settled. As the Fermi level rises through the gap, the defect's charge goes from 0 to −1, then −2. (0/−1) isn't settled: it comes out 0.55 eV above the valence-band top and 4.83 eV below the conduction-band bottom, but would move towards the trapped hole's level by as much as that one is too deep. The crossing (0/−2) doesn't depend on that, and lies 0.88 eV above the valence-band top. (−1/−2) lies 1.21 eV above the valence-band top and 4.17 eV below the conduction-band bottom: its hole traps itself on a single O (one with 3 Ba and 1 V neighbours). That comes from the closed shell's own orbital, counted from the band edge, which avoids the self-interaction that spreads such a carrier. This level moves with that edge, so HSE06's shift is no part of its depth.", "At a charge of −2, its 10 nearest O (at first 2.62 to 2.95 Å away) move about 0.1 Å outwards. At a charge of 0, its 10 nearest O (at first 2.62 to 2.95 Å away) move by up to 0.4 Å outwards and 0.4 Å inwards, and two O have formed a bond of 1.48 Å. At a charge of −1 the defect has the trapped hole. 62% of its orbital is on one O, with 28% in all on two more O nearby. The first O's bond to V, of 1.69 Å, lengthens by 0.07 Å, and its 3 bonds to Ba, of 3.17 to 3.19 Å, lengthen by between 0.08 and 0.37 Å.", "Formation energy, not settled: 0.32 eV with the Fermi level in mid-gap (3.94 eV at the valence-band top and −5.06 eV at the conduction-band bottom), under the conditions of growth that favour the defect most, with a chemical potential, counted from the element at 0 K, of −6.25 eV for Ba, in equilibrium with O₂ gas at 1000 K and 1 bar and solid Ba₂V₂O₇ from the Materials Project. Under the conditions that favour it least, it costs 5.26 eV more. Where the energy is below zero, the defect would form until it had moved the Fermi level.", "At a charge of −1 the defect can capture an electron from the conduction-band bottom, which frees 4.17 eV. Its luminescence isn't settled, since its levels aren't, so these numbers are only for information. The atoms then move, by 5.5 amu^½ Å in mass-weighted distance, and give 1.12 eV to phonons, so the emission peaks at 3.05 eV. Of that relaxation, 0.54 eV is the correction for the cell's size, mostly for the ions' polarisation beyond it. The motion and its forces are only those within the cell. By the forces that set off that motion, the phonons' mean energy is 65 meV, and so the Huang–Rhys factor is 17. That makes the band 0.63 eV wide at half its height in the cold, and 0.69 eV at 300 K. The two states' parabolas cross 2.1 eV up, which is the classical barrier to capture without light. Any error in HSE06's gap passes into these energies.", "At a charge of +2 and 0 at least one starting structure didn't settle, or rearranged the whole cell, and is left out. At a charge of 0 or above, the vacancy's holes can bond the anions around it in many ways. So further starting structures brought those anions together, or moved one towards the empty site. The most promising new structures, if any, were also relaxed in r²SCAN, and count where it finds them clearly lower. A still lower one isn't ruled out. At a charge of +1, r²SCAN's own state would be stable. It is left out, since this method can't put a further hole's energy on the same footing as the trapped first one's, so the defect may well turn positive.", "These further numbers aren't settled. A state at a charge of +1 isn't counted, since this method can't put a further, loosely held hole on the same footing as the trapped first one. Another state at a charge of 0 isn't counted, since the whole cell rearranged. If they are counted, then by r²SCAN's own states, at +1, 0 and −2, without the trapped one, (+1/0) lies 0.74 eV above the valence-band top, and (0/−2) lies 1.05 eV above the valence-band top."]}, "run_times": {"this_property": ["Our DFT code, r²SCAN single point (13 atoms, 4×4×4 k-mesh): 16 s on 4 vCPUs (Intel Xeon Platinum 8488C).", "Our DFT code, HSE06 single point with band energies (13 atoms, 25 k-points, bands at 3 k-points): 24 s on 16 vCPUs (AMD EPYC).", "Our DFT code, r²SCAN single point with band energies (13 atoms, 108 k-points, bands at 4 k-points): 6 s on 4 vCPUs (AMD EPYC).", "Our DFT code, r²SCAN DFPT Γ-point phonons, permittivity and Born charges with their ground state (13 atoms, 4×4×4 k-mesh, further k-points of its own for the field's response): 41 s on 4 vCPUs (AMD EPYC 9R45).", "pydefect, finite-size charge corrections, 26 runs: 2 to 3 s each on 4 vCPUs, summing to 59 s.", "Its runs, timed or not, include those on the perfect crystal, and any on an element, but not those behind its hull of competing phases."]}}